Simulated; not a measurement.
{"formula": "K2Na2SeS", "space_group": "P4mm", "property": "band gap", "method": {"name": "HSE06, without phonons or spin–orbit coupling, but for the values that name the coupling", "program": "dft", "known_error": "In our tests on 150 semiconductors to which it gave 1 to 4 eV, HSE06 missed the measured gap by 0.3 eV on average, and was up to about 1 eV too narrow in ionic ones."}, "notes": ["In our tests on 16 gaps under 4 eV, HSE06 with the coupling was 0.2 eV narrower than measured on average, and it can be 1 eV narrower in an ionic crystal."], "structure": {"cell": {"a": 4.621, "c": 7.523}, "sites": [["K", "1a", 0, 0, 0], ["K", "1b", 0.5, 0.5, 0.2927], ["Na", "2c", 0.5, 0, 0.6589], ["Se", "1a", 0, 0, 0.4309], ["S", "1b", 0.5, 0.5, 0.8694]], "relaxed_in": "r²SCAN+rVV10", "starting_structure": "a calculated one from the Open Quantum Materials Database"}, "values": {"band_gap_eV": 3.26, "gap_type": "indirect, but nearly direct", "valence_top_at": "Z", "conduction_bottom_at": "Γ", "least_direct_gap_eV": 3.27, "least_direct_gap_at": "Γ", "band_gap_with_spin_orbit_eV": 3.16}, "ground_state": {"method": "r²SCAN+rVV10", "program": "dft", "energy_above_hull_meV_per_atom": 14, "band_gap_eV": 2.84, "magnetic_order": "none"}, "notes_on_the_results": {"notes": ["The gap with spin–orbit coupling is HSE06's, less the 0.10 eV that the coupling takes from the gap in r²SCAN on this structure."]}, "run_times": {"this_property": ["HSE06 single point with band energies (6 atoms, 75 k-points, bands at 3 k-points): 9 s on 16 vCPUs (AMD EPYC).", "r²SCAN single point, 2 runs (6 atoms): 11 s (75 k-points) and 22 s (256 k-points) on 4 vCPUs (Intel Xeon).", "r²SCAN single point with band energies, 2 runs (6 atoms, 75 k-points): 8 s (bands at 11 k-points) and 15 s (bands at 63 k-points) on 4 vCPUs (Intel Xeon).", "r²SCAN+SOC single point with band energies (6 atoms, 75 k-points, with a search for the band edges over many further k-points): 12 s on 16 vCPUs (AMD EPYC).", "Together these used 9.3 vCPU-minutes.", "Of these, the runs added for a study of the band edges with spin–orbit coupling (methods run: r²SCAN, r²SCAN+SOC) used 6.9 vCPU-minutes.", "A calculation may also rest on runs that weren't added for it."]}}